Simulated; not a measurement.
{"formula": "Tl3Mg2NiF9", "space_group": "P-3m1", "property": "band gap", "method": {"name": "HSE06, without phonons or spin–orbit coupling, but for the values that name the coupling", "program": "dft", "known_error": "In our tests on 44 magnetic insulators of 3d metals, HSE06 missed the measured gap, mostly an edge of absorption, by 0.7 eV on average, and was usually too wide."}, "notes": ["Whether the gap is direct is judged in the zone of the magnetic cell, which is twice as large as the crystal's primitive cell and folds its bands.", "Excitations within a partly filled d shell can absorb light far below this gap.", "That is with the moments along c, and is only an estimate, since a magnet's band edges may be other states in the two methods.", "The remaining notes are on the crystal's structure and ground state.", "r²SCAN+U can choose the wrong magnetic order, or give one to a crystal that really has none."], "caution": "The crystal's structure or ground state is in some doubt; see the notes after the results.", "structure": {"cell": {"a": 5.774, "c": 7.074}, "sites": [["Tl", "1a", 0, 0, 0], ["Tl", "2d", "1/3", "2/3", 0.3369], ["Mg", "2d", "1/3", "2/3", 0.8362], ["Ni", "1b", 0, 0, 0.5], ["F", "3e", 0.5, 0, 0], ["F", "6i", 0.1674, 0.8326, 0.6679]], "relaxed_in": "r²SCAN+U (U = 2.4 eV on Ni)", "starting_structure": "a calculated one from the Alexandria database"}, "values": {"band_gap_eV": 4.88, "gap_type": "direct", "least_direct_gap_eV": 4.88, "band_gap_with_spin_orbit_eV": 4.83, "sizes_of_the_largest_moments_within_atomic_spheres_μB": {"Ni": 1.78}}, "ground_state": {"method": "r²SCAN+U", "program": "dft", "energy_above_hull_meV_per_atom": 2, "band_gap_eV": 4.04, "band_gap_with_spin_orbit_eV": 3.99, "magnetic_order": "antiferromagnetic", "kind_of_order_is_decided_in_this_method": false}, "notes_on_the_results": {"notes": ["The gap with spin–orbit coupling is HSE06's, less the 0.05 eV that the coupling takes from the gap in r²SCAN+U on this structure.", "The remaining notes are on the crystal's structure and ground state.", "The magnetic order is undecided, since the lowest states are too close to rank with confidence.", "The gap depends on the order: in r²SCAN+U and on the same k-points, another state, with a net moment of 2.0 μB per formula unit, has a gap that is 0.12 eV narrower."]}, "run_times": {"this_property": ["HSE06 single point with band energies (30 atoms, 16 k-points, bands at 4 k-points, spin-polarised): 62 s on 16 vCPUs (AMD EPYC)."]}}